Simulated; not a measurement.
{"formula": "La2Ti2SiO9", "space_group": "C2/m", "property": "point defect", "of": {"defect": "Nd on La's site", "site": ["La", "4i", 0.1057, 0, 0.6947]}, "method": {"name": "HSE06 supercell at one k-point, with the atoms held where r²SCAN left them after a search in PBEsol, and corrected for its size, with the 4f electrons of Nd held in the core, as many as Nd³⁺ has", "program": "VASP 6.6.1, with our DFT code for the band gap and the permittivities, and pydefect 0.10.1 for the correction", "known_error": "This sort of defect wasn't checked systematically, but donors' levels deeper than 0.1 eV were 0.3 eV from measured ones on average, and anion vacancies' 0.5 eV; any level at which the 4f shell of Nd gains or loses an electron is missing, and so is any charge that needs one."}, "notes": ["The 4f electrons of Nd are held in the core, so any band edge, level or trapping that they would bring is left out.", "An electron that might trap itself beside it wasn't sought. Only the nearest neighbours are listed, so longer bonds may be left out.", "In such a compound of Ti, HSE06's gap may be too wide as well as too narrow, and the levels' depths err with it.", "The remaining notes are on the crystal's structure and ground state.", "In a wide-gap oxide of Ti, V, Nb, Ta, Mo or W, the gap in r²SCAN is typically 0 to 15% below the measured edge of absorption, by our tests."], "caution": "Some of these results are doubtful; see the notes after them.", "values": {"host_band_gap_eV": 4.25, "stable_charges": null, "transition_levels": [{"charges": "+1/0", "above_valence_band_eV": null, "below_conduction_band_eV": null}]}, "structure": {"cell": {"a": 17.025, "b": 5.744, "c": 7.66, "beta": 111.09}, "sites": [["La", "4i", 0.1057, 0, 0.6947], ["La", "4i", 0.2114, 0, 0.3042], ["Ti", "4g", 0, 0.2412, 0], ["Ti", "4i", 0.4187, 0, 0.5523], ["Si", "4i", 0.3382, 0, 0.0208], ["O", "4h", 0, 0.2783, 0.5], ["O", "4i", 0.0242, 0, 0.1779], ["O", "4i", 0.2451, 0, 0.8695], ["O", "4i", 0.3463, 0, 0.2368], ["O", "4i", 0.4726, 0, 0.814], ["O", "8j", 0.1169, 0.2576, 0.0126], ["O", "8j", 0.1605, 0.2604, 0.4819]], "relaxed_in": "r²SCAN", "starting_structure": "a measured one from the Crystallography Open Database"}, "ground_state": {"method": "r²SCAN", "program": "our DFT code", "energy_above_hull_meV_per_atom": 0, "magnetic_order": "none"}, "notes_on_the_results": {"notes": ["Charges from +2 to −2 were calculated, in a supercell of 84 atoms whose images lie 9.6 Å apart. There, at one mean-value k-point, away from Γ, VASP relaxed 18 defect structures with PBEsol, and then, with r²SCAN, the best at each charge that the defect held. A relaxation stops, often at its first step in the second functional, once it is predicted to gain under 4 meV more in the first or 8 meV in the second, and that gain is counted. One that runs out of steps may have up to 50 meV left. The size correction (after Kumagai and Oba) uses a static permittivity of 26 to 40 by axis. Of two sites it is on the one that is lowest at a charge of 0, by 0.04 eV in PBEsol. Its other charges were started only there, and on another site its levels may differ.", "VASP then ran HSE06 on two of the defect's structures and on the perfect cell, with the atoms held. Those are the states that were stable in r²SCAN or might become so, and the hybrid hasn't tested any other charge. The valence-band top is the perfect cell's highest level, moved by r²SCAN's step from its k-point to the true top, and the gap of 4.3 eV is HSE06's by our DFT code.", "The study in r²SCAN has these doubts. A hole traps itself beside it by 0.78 eV, and in the perfect crystal by 0.75 eV, so the defect hardly binds it, and the energy and levels at a charge of +1 aren't counted. The hybrid ran only on its structures, so a level beside a charge of +1 isn't settled here either.", "As the Fermi level rises through the gap, the defect's charge seems to go from +1 to 0. (+1/0) isn't settled, and came out 0.58 eV above the valence-band top and 3.67 eV below the conduction-band bottom. No negative state was found to be stable in the gap.", "Counting from the valence-band top, the study from r²SCAN's energies, in the same gap, has (+1/0) at 0.78 eV. That study's energy at a charge of +1 isn't plain r²SCAN's, whose self-interaction tends to spread a carrier. The trapped hole's energy is taken from its orbital, as calculated in the same structure without that carrier. Not all of that study's levels are settled.", "At a charge of 0, it has 6 O at 2.26 to 2.67 Å, where La had 6 O at 2.27 to 2.72 Å. At a charge of +1, with one unpaired electron and 67% of the atoms' spin on one O, it has 8 O at 2.28 to 2.69 Å, where La had 8 O at 2.27 to 2.80 Å.", "With self-interaction taken out, the study in r²SCAN traps a hole 0.78 eV from the valence-band top, at a charge of +1. Methods can differ by half an eV or more on such a carrier, even on one structure."]}, "run_times": {"this_property": ["Our DFT code, r²SCAN single point (28 atoms, 36 k-points): 7 s on 16 vCPUs (AMD EPYC).", "Our DFT code, HSE06 single point with band energies (28 atoms, 16 k-points, bands at 2 k-points): 2.2 min on 16 vCPUs (AMD EPYC).", "Our DFT code, r²SCAN single point with band energies (28 atoms, 60 k-points, bands at 4 k-points): 20 s on 4 vCPUs (AMD EPYC 9R45).", "Our DFT code, r²SCAN DFPT Γ-point phonons, permittivity and Born charges with their ground state (28 atoms, 36 k-points, further k-points of its own for the field's response): 93 s on 16 vCPUs (AMD EPYC).", "pydefect, finite-size charge corrections, 24 runs: 2 to 4 s each on 4 vCPUs, summing to 65 s.", "Its runs, timed or not, include those on the perfect crystal, and the semilocal search for the defect's structures."]}}